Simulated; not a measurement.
{"formula": "KSb5S8", "space_group": "Pc", "property": "relaxed structure and ground state", "method": {"name": "r²SCANh", "program": "dft", "in_general": "The crystal is relaxed with density functional theory in a plane-wave PAW code, using r²SCANh, a hybrid of r²SCAN with a tenth of exact exchange, with spin. DFT starts from a learned potential's guess (PET-MAD or PET-OMat) where that lies near the starting structure, and from the starting structure too where the guess goes far. A few collinear magnetic orders are tried wherever a moment survives, and the relaxation keeps the starting symmetry unless such an order lowers it. All this is at 0 K, for perfectly ordered crystals, without zero-point energy, spin–orbit coupling, a Hubbard U or long-range dispersion forces. Here r²SCAN relaxes each crystal first and searches its magnetic orders. r²SCANh then relaxes it again on a coarser k-mesh, and its energy is corrected to the usual mesh by the change that r²SCAN shows between the two. That leaves an error of about 2 meV per atom in an insulator, and up to 20 in a metal. Where both functionals give a crystal no moments and a gap of over 0.15 eV, and r²SCAN shows that the coarser mesh displaces its structure, that is corrected in the same way."}, "values": {"volume_Å3_per_atom": 27.28, "density_g_per_cm3": 3.93, "formation_energy_eV_per_atom": -0.477, "band_gap_eV": 2.39, "least_direct_gap_eV": 2.41, "magnetic_order": "none"}, "structure": {"cell": {"a": 8.352, "b": 19.757, "c": 12.371, "beta": 131.56}, "sites": [["K", "2a", 0, 0.0525, 0], ["K", "2a", 0.0725, 0.442, 0.2739], ["Sb", "2a", 0.0552, 0.1236, 0.7325], ["Sb", "2a", 0.2786, 0.26, 0.2592], ["Sb", "2a", 0.3048, 0.2368, 0.5725], ["Sb", "2a", 0.4413, 0.3725, 0.0594], ["Sb", "2a", 0.4869, 0.0444, 0.4663], ["Sb", "2a", 0.4998, 0.4644, 0.7232], ["Sb", "2a", 0.6972, 0.1469, 0.3153], ["Sb", "2a", 0.7027, 0.218, 0.013], ["Sb", "2a", 0.8857, 0.2883, 0.8251], ["Sb", "2a", 0.939, 0.3514, 0.5422], ["S", "2a", 0.0513, 0.1626, 0.2143], ["S", "2a", 0.0615, 0.3989, 0.8573], ["S", "2a", 0.0741, 0.1083, 0.5456], ["S", "2a", 0.1046, 0.4609, 0.5621], ["S", "2a", 0.2561, 0.2802, 0.7345], ["S", "2a", 0.3136, 0.2318, 0.0882], ["S", "2a", 0.4048, 0.0786, 0.9504], ["S", "2a", 0.47, 0.407, 0.2609], ["S", "2a", 0.5272, 0.3395, 0.6144], ["S", "2a", 0.5198, 0.0368, 0.2849], ["S", "2a", 0.5395, 0.4941, 0.0549], ["S", "2a", 0.6355, 0.198, 0.4645], ["S", "2a", 0.6557, 0.1698, 0.8149], ["S", "2a", 0.8663, 0.3237, 0.0101], ["S", "2a", 0.8619, 0.0158, 0.6823], ["S", "2a", 0.9401, 0.2985, 0.3646]], "relaxed_in": "r²SCANh", "starting_structure": "a calculated one from the Materials Project", "before_relaxation": {"space_group": "Pc", "cell": {"a": 8.375, "b": 19.658, "c": 12.339, "beta": 131.91}, "sites": [["K", "2a", 0, 0.0506, 0], ["K", "2a", 0.0701, 0.4425, 0.2672], ["Sb", "2a", 0.0694, 0.1277, 0.739], ["Sb", "2a", 0.2727, 0.2591, 0.261], ["Sb", "2a", 0.2852, 0.2284, 0.5671], ["Sb", "2a", 0.4382, 0.3729, 0.059], ["Sb", "2a", 0.4984, 0.0451, 0.4709], ["Sb", "2a", 0.4991, 0.4591, 0.72], ["Sb", "2a", 0.6744, 0.1516, 0.2994], ["Sb", "2a", 0.695, 0.2163, 0.0095], ["Sb", "2a", 0.8708, 0.2893, 0.8156], ["Sb", "2a", 0.9265, 0.3507, 0.5367], ["S", "2a", 0.0456, 0.1606, 0.2173], ["S", "2a", 0.0553, 0.4003, 0.8542], ["S", "2a", 0.0817, 0.1117, 0.5479], ["S", "2a", 0.1004, 0.459, 0.5546], ["S", "2a", 0.2536, 0.2793, 0.734], ["S", "2a", 0.3062, 0.2233, 0.0896], ["S", "2a", 0.4256, 0.0807, 0.9591], ["S", "2a", 0.4696, 0.4059, 0.2628], ["S", "2a", 0.5157, 0.341, 0.6089], ["S", "2a", 0.5184, 0.037, 0.2827], ["S", "2a", 0.5389, 0.4934, 0.0532], ["S", "2a", 0.6364, 0.1969, 0.4676], ["S", "2a", 0.6543, 0.1684, 0.8114], ["S", "2a", 0.8676, 0.3228, 0.0107], ["S", "2a", 0.8795, 0.0176, 0.6876], ["S", "2a", 0.9205, 0.2935, 0.3573]]}}, "notes_on_the_results": {"notes": ["Relaxed KSb₅S₈: space group Pc, 56 atoms in the primitive cell, 27.28 Å³ per atom, 3.93 g/cm³", "Neighbours: K1 has 8 S at 3.19 to 3.85 Å [1 more S at 4.10 Å]. K2 has 9 S at 3.30 to 3.88 Å. Sb1, Sb4, Sb7 and Sb8 have 4 S (3 at 2.41 to 2.59 and 1 at 3.00 to 3.20 Å) [SbS₄, with angles of 77 to 174°; more S from 3.44 Å]. Sb2 has 5 S (3 at 2.39 to 2.61 and 2 at 2.98 to 3.31 Å) [1 more S at 3.74 Å]. Sb3 has 5 S at 2.45 to 3.07 Å. Sb5 and Sb10 have 4 S (3 at 2.44 to 2.51 and 1 at 3.25 to 3.28 Å) [SbS₃ trigonal pyramid; more S from 3.44 Å]. Sb6 has 4 S at 2.46 to 2.89 Å [SbS₄, all to one side, with angles of 78 to 163°]. Sb9 has 5 S (3 at 2.50 to 2.54 and 2 at 2.98 to 3.03 Å). S1, S2 and S16 have 2 Sb at 2.44 to 2.64 Å (91 to 102° apart) and 1 K at 3.23 to 3.49 Å. S3 has 3 Sb (1 at 2.44, 1 at 2.59 and 1 at 3.07 Å, the nearest two 102° apart) and 1 K at 3.21 Å. S4, S10, S11 and S15 have 2 Sb at 2.44 to 2.55 Å (94 to 117° apart) and 2 K at 3.30 to 3.50 Å. S5 has 3 Sb (1 at 2.45, 1 at 2.51 and 1 at 3.20 Å, the nearest two 94° apart). S6 has 4 Sb (1 at 2.39 and 3 at 3.00 to 3.08 Å). S7 has 2 Sb at 2.48 and 2.50 Å (120° apart) and 1 K at 3.85 Å. S8 has 4 Sb (2 at 2.44 to 2.62 and 2 at 3.25 to 3.31 Å, the nearest two 93° apart) and 1 K at 3.50 Å. S9 has 3 Sb (1 at 2.54, 1 at 2.56 and 1 at 2.89 Å, the nearest two 95° apart) and 1 K at 3.88 Å. S12 has 4 Sb (2 at 2.44 to 2.61 and 2 at 3.16 to 3.28 Å, the nearest two 98° apart). S13 has 3 Sb (1 at 2.41, 1 at 2.77 and 1 at 2.98 Å) and 1 K at 3.19 Å. S14 has 3 Sb (1 at 2.50, 1 at 2.51 and 1 at 2.98 Å, the nearest two 98° apart) and 1 K at 3.41 Å. The shortest Sb–Sb distance is 3.62 Å and K–Sb 3.89 Å.", "DFT ends in this structure both from the starting structure and from a learned potential's guess. Those two relaxations were in r²SCAN, from whose result r²SCANh went on.", "Formation energy: −0.477 eV per atom, from bcc K (space group Im-3m), rhombohedral Sb (space group R-3m) and orthorhombic S₈ (space group Fddd).", "Magnetism: no moments.", "r²SCAN had relaxed the crystal to 27.13 Å³ per atom.", "Band gap (r²SCANh): 2.39 eV, indirect, from a point near k = (0.19, 0.08, 0.26) to the zone-boundary point k = (0, 0.5, 0). The least direct gap is 2.41 eV, at a point near k = (0.33, 0, 0). On this structure r²SCAN's gap is 1.89 eV, and its least direct gap is 1.93 eV. Here k is in the reciprocal axes of the conventional cell."]}, "run_times": {"this_calculation": ["The learned potential PET-MAD, first guess at the structure, which DFT may not use (56 atoms): 15 s on 4 vCPUs (Intel Xeon).", "r²SCAN single point, 4 runs (56 atoms): from 41 s (8 k-points, spin-polarised) to 57 s (24 k-points) on 16 vCPUs, summing to 3.3 min.", "r²SCAN single point (56 atoms, 4 k-points): 42 s on 4 vCPUs (Intel Xeon).", "r²SCAN relaxation, 2 runs (56 atoms): 50 s (8 k-points, 8 steps) and 62 s (6 k-points, 9 steps) on 16 vCPUs (AMD EPYC).", "r²SCANh relaxation (56 atoms, 4 k-points, 10 steps): 6.3 min on 32 vCPUs (Intel Xeon).", "r²SCAN single point with band energies, 3 runs (56 atoms, 8 k-points): from 47 s (bands at 17 k-points) to 1.8 min (bands at 33 k-points) on 16 vCPUs, summing to 4.0 min.", "r²SCANh single point with band energies (56 atoms, 4 k-points, bands at 4 k-points): 3.1 min on 32 vCPUs (Intel Xeon).", "Together these used 7.5 vCPU-hours."]}}